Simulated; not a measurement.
{"material": "amorphous Ta₀.₉Zr₀.₁O₂.₄₅ on GaP", "family": "amorphous insulators on silicon, germanium and other cubic channels", "design": {"channel": "GaP", "host": "Ta", "guest": "Zr", "share": 0.1, "nitrogen": 0}, "what": "one cell of amorphous Ta₀.₉Zr₀.₁O₂.₄₅", "formula": "Ta26Zr3O71", "method": "Quenched from the melt with the learned potential PET-MAD, which also gave the vibrations, and relaxed with its cell in r²SCAN (our DFT code). The gap with vibrations is from one snapshot, so its difference from the gap at rest is noisy. A gap is at Γ. It passes over one filled level for every 20 anions, and up to as many empty ones that are spread over fewer than ten atoms. The optical permittivity is from r²SCAN in VASP.", "check_against_measurements": {"summary": "This method failed its check, against internal photoemission from one group on 12 channels and photoemission from seven groups on silicon. Between channels, a change in the insulator's conduction edge over the channel's valence edge was 0.68 eV off (root mean square), where 0.5 was allowed and predicting no change gives 0.70. A change of insulator was 0.69 eV off for electrons, against 0.64, and 0.87 for holes, against 0.92. Without silica, both were about twice as far off as predicting no change. Against internal photoemission, the conduction edges of insulators other than silica lay 0.5 eV too low on silicon, on average, and 0.5 eV too high on germanium. Barriers for holes were 0.7 eV too high on average, and Al₂O₃'s and HfO₂'s on silicon 0.9 to 2.3 eV too high. Nine of the alloy channels weren't compared, SiGe among them. The channel's gap, which the barrier for electrons subtracts, is unchecked, as are the density, the permittivity and the bonds.", "properties": {}}, "caveats": ["By our own rule, a cell is partly crystallised if its cations' strongest Bragg peak is over half a perfect crystal's. Glassy ones have 0.15 to 0.4 of it, and some lie between.", "The hybrid's gaps of these glasses can miss those of real films by about 2 eV either way. Silica's is 9.9 eV against a measured 8.9 (Afanas'ev and Stesmans, 2000)."], "quench_ps": 13.8, "partly_crystallised": false, "density_g_cm3": 6.537, "optical_permittivity_zz": 3.896, "gap_ev": {"r2scan": 4.037, "hse06": 5.13, "dielectric_dependent_pbe0": 5.962, "dielectric_dependent_pbe0_with_vibrations": 5.671}, "cations": {"Ta": {"anions_around": 5.385, "median_bond_angstrom": 1.932}, "Zr": {"anions_around": 5.667, "median_bond_angstrom": 2.06}}, "largest_force_left_ev_angstrom": 0.037, "structure_from_learned_potential": {"lattice_angstrom": [[11.581, 0.0, 0.0], [0.0, 11.581, 0.0], [0.0, 0.0, 11.581]], "sites_fractional": [["O", 0.689, 0.7331, 0.1362], ["Zr", 0.7144, 0.5439, 0.4457], ["O", 0.7746, 0.8945, 0.0053], ["O", 0.0945, 0.7389, 0.9701], ["Ta", 0.0107, 0.0972, 0.2491], ["O", 0.1055, 0.9767, 0.8285], ["O", 0.8044, 0.9759, 0.5158], ["Ta", 0.1495, 0.7382, 0.5502], ["O", 0.7617, 0.3363, 0.0611], ["O", 0.6724, 0.2622, 0.8587], ["Ta", 0.7927, 0.1718, 0.818], ["O", 0.2855, 0.5186, 0.2725], ["O", 0.6987, 0.7286, 0.8256], ["O", 0.94, 0.5623, 0.7437], ["O", 0.3493, 0.4285, 0.6628], ["Ta", 0.4985, 0.4953, 0.6857], ["Ta", 0.6633, 0.2526, 0.5494], ["Ta", 0.6039, 0.6144, 0.2046], ["O", 0.4618, 0.1087, 0.9221], ["Ta", 0.0657, 0.8192, 0.8371], ["O", 0.0659, 0.4725, 0.909], ["O", 0.7557, 0.5105, 0.2529], ["O", 0.1027, 0.6511, 0.1869], ["Ta", 0.3972, 0.4053, 0.3115], ["O", 0.9906, 0.9337, 0.3433], ["O", 0.0334, 0.071, 0.6297], ["O", 0.2091, 0.9444, 0.3246], ["O", 0.3043, 0.1423, 0.0715], ["O", 0.1456, 0.3636, 0.7066], ["O", 0.93, 0.2701, 0.8163], ["O", 0.446, 0.6584, 0.1683], ["O", 0.9443, 0.2232, 0.1669], ["Ta", 0.6433, 0.4082, 0.9546], ["O", 0.3042, 0.1743, 0.4723], ["O", 0.7579, 0.259, 0.2604], ["O", 0.7399, 0.0117, 0.7976], ["O", 0.1518, 0.7512, 0.7226], ["O", 0.9245, 0.7894, 0.1948], ["O", 0.1475, 0.3658, 0.4843], ["O", 0.8451, 0.0291, 0.1867], ["Ta", 0.1865, 0.0367, 0.6899], ["Ta", 0.281, 0.6444, 0.1634], ["Ta", 0.419, 0.9608, 0.8936], ["O", 0.6334, 0.6683, 0.3559], ["O", 0.6257, 0.5399, 0.5917], ["O", 0.9717, 0.4651, 0.1216], ["O", 0.0209, 0.8489, 0.5594], ["O", 0.5022, 0.3232, 0.0107], ["Ta", 0.0023, 0.4661, 0.4881], ["Ta", 0.4606, 0.1907, 0.0824], ["O", 0.9558, 0.3984, 0.3453], ["O", 0.3076, 0.7535, 0.5406], ["O", 0.6109, 0.1223, 0.4695], ["O", 0.5317, 0.8954, 0.7705], ["O", 0.6099, 0.124, 0.1167], ["O", 0.5356, 0.4769, 0.3013], ["O", 0.98, 0.1333, 0.4047], ["Ta", 0.3222, 0.026, 0.4155], ["Ta", 0.0085, 0.4033, 0.7677], ["O", 0.5482, 0.8936, 0.9787], ["O", 0.3868, 0.0364, 0.2553], ["O", 0.6897, 0.904, 0.2947], ["Ta", 0.0533, 0.576, 0.0351], ["O", 0.7184, 0.3682, 0.4556], ["O", 0.2224, 0.9695, 0.5468], ["O", 0.6159, 0.5197, 0.0664], ["O", 0.3238, 0.9462, 0.7529], ["Ta", 0.8353, 0.6328, 0.843], ["O", 0.7761, 0.1977, 0.6503], ["O", 0.4183, 0.2728, 0.2236], ["O", 0.4496, 0.9502, 0.4823], ["O", 0.235, 0.5702, 0.0329], ["O", 0.1637, 0.14, 0.2347], ["O", 0.5522, 0.3256, 0.6342], ["Zr", 0.4542, 0.8129, 0.6279], ["O", 0.3831, 0.3735, 0.4629], ["O", 0.7585, 0.4907, 0.8663], ["Ta", 0.7697, 0.1665, 0.1236], ["O", 0.8792, 0.5766, 0.4742], ["Ta", 0.2641, 0.3142, 0.5799], ["O", 0.1072, 0.5824, 0.5478], ["O", 0.4542, 0.653, 0.6934], ["O", 0.902, 0.6356, 0.9871], ["O", 0.5376, 0.4691, 0.8367], ["O", 0.6064, 0.8165, 0.5554], ["Ta", 0.8568, 0.3885, 0.2163], ["Ta", 0.9613, 0.9914, 0.5018], ["Zr", 0.6406, 0.9479, 0.4523], ["Ta", 0.0855, 0.8183, 0.2498], ["O", 0.9128, 0.7908, 0.8066], ["Ta", 0.6742, 0.8823, 0.8729], ["O", 0.2543, 0.1793, 0.6892], ["O", 0.8283, 0.1303, 0.9739], ["O", 0.9405, 0.3866, 0.6085], ["O", 0.1191, 0.7437, 0.3868], ["O", 0.3082, 0.9333, 0.0079], ["Ta", 0.786, 0.8631, 0.1669], ["O", 0.0841, 0.9631, 0.1441], ["Ta", 0.2538, 0.0079, 0.1561], ["O", 0.2467, 0.8073, 0.1762]]}, "structure_after_r2scan": {"lattice_angstrom": [[11.421, 0.12, -0.001], [0.12, 11.458, -0.187], [-0.001, -0.187, 11.873]], "sites_fractional": [["O", 0.6861, 0.7383, 0.1373], ["Zr", 0.6963, 0.5393, 0.4424], ["O", 0.7644, 0.9019, 0.011], ["O", 0.11, 0.7279, 0.9567], ["Ta", 0.0098, 0.0992, 0.2519], ["O", 0.1066, 0.9781, 0.8227], ["O", 0.8003, 0.9802, 0.5159], ["Ta", 0.1515, 0.7401, 0.5408], ["O", 0.7674, 0.3413, 0.0576], ["O", 0.674, 0.2611, 0.8628], ["Ta", 0.7975, 0.1685, 0.8191], ["O", 0.2909, 0.5178, 0.2778], ["O", 0.6992, 0.7249, 0.8303], ["O", 0.9448, 0.5642, 0.7459], ["O", 0.3436, 0.4372, 0.6547], ["Ta", 0.4911, 0.5013, 0.6902], ["Ta", 0.659, 0.2483, 0.5574], ["Ta", 0.6105, 0.62, 0.2079], ["O", 0.4509, 0.1109, 0.9171], ["Ta", 0.0719, 0.8177, 0.8355], ["O", 0.0698, 0.467, 0.9054], ["O", 0.759, 0.5162, 0.252], ["O", 0.1033, 0.6549, 0.1806], ["Ta", 0.4071, 0.4056, 0.3174], ["O", 0.9811, 0.935, 0.3403], ["O", 0.0332, 0.0733, 0.6252], ["O", 0.1975, 0.947, 0.3267], ["O", 0.3095, 0.1432, 0.0833], ["O", 0.1486, 0.3564, 0.7053], ["O", 0.935, 0.2662, 0.8123], ["O", 0.4484, 0.6594, 0.177], ["O", 0.949, 0.2261, 0.1673], ["Ta", 0.6436, 0.4127, 0.9527], ["O", 0.2968, 0.1641, 0.4726], ["O", 0.7564, 0.2692, 0.2502], ["O", 0.7453, 0.0084, 0.802], ["O", 0.1435, 0.7527, 0.7095], ["O", 0.9231, 0.7921, 0.1897], ["O", 0.1448, 0.36, 0.4895], ["O", 0.8459, 0.036, 0.1832], ["Ta", 0.1846, 0.0318, 0.6852], ["Ta", 0.2832, 0.6404, 0.1698], ["Ta", 0.413, 0.9591, 0.8923], ["O", 0.6368, 0.6805, 0.3565], ["O", 0.6024, 0.5435, 0.5821], ["O", 0.9794, 0.4651, 0.1179], ["O", 0.0155, 0.8498, 0.5467], ["O", 0.4951, 0.3331, 0.9999], ["Ta", 0.9938, 0.4655, 0.4897], ["Ta", 0.4627, 0.1997, 0.07], ["O", 0.9589, 0.4024, 0.3429], ["O", 0.313, 0.739, 0.5394], ["O", 0.6, 0.1151, 0.4833], ["O", 0.5354, 0.8998, 0.7727], ["O", 0.6117, 0.129, 0.1019], ["O", 0.5443, 0.4848, 0.3195], ["O", 0.9792, 0.138, 0.4046], ["Ta", 0.3189, 0.015, 0.4157], ["Ta", 0.009, 0.3994, 0.7642], ["O", 0.5414, 0.8932, 0.9754], ["O", 0.3866, 0.022, 0.2624], ["O", 0.6915, 0.9114, 0.2968], ["Ta", 0.0619, 0.5719, 0.0301], ["O", 0.7118, 0.36, 0.4626], ["O", 0.2218, 0.9521, 0.5469], ["O", 0.6151, 0.5191, 0.0715], ["O", 0.324, 0.9353, 0.7492], ["Ta", 0.8411, 0.6336, 0.8497], ["O", 0.7738, 0.195, 0.6565], ["O", 0.4351, 0.2813, 0.2167], ["O", 0.4466, 0.9363, 0.4807], ["O", 0.2441, 0.5587, 0.0414], ["O", 0.165, 0.1419, 0.2372], ["O", 0.5495, 0.3274, 0.6437], ["Zr", 0.4522, 0.8139, 0.6328], ["O", 0.3849, 0.3588, 0.4595], ["O", 0.7671, 0.4903, 0.8734], ["Ta", 0.7728, 0.1738, 0.1151], ["O", 0.8621, 0.5688, 0.4812], ["Ta", 0.2643, 0.3097, 0.5781], ["O", 0.099, 0.5852, 0.5365], ["O", 0.4476, 0.661, 0.7097], ["O", 0.9093, 0.6398, 0.9909], ["O", 0.5431, 0.4772, 0.8362], ["O", 0.6088, 0.8162, 0.5654], ["Ta", 0.8647, 0.3928, 0.2118], ["Ta", 0.9571, 0.9954, 0.4972], ["Zr", 0.6363, 0.9398, 0.4558], ["Ta", 0.0844, 0.82, 0.2489], ["O", 0.9144, 0.795, 0.8197], ["Ta", 0.6743, 0.8825, 0.8744], ["O", 0.2601, 0.1711, 0.6837], ["O", 0.8399, 0.134, 0.9711], ["O", 0.9403, 0.3848, 0.6101], ["O", 0.1268, 0.7437, 0.38], ["O", 0.3019, 0.9373, 0.0063], ["Ta", 0.7833, 0.871, 0.1681], ["O", 0.0834, 0.9637, 0.1475], ["Ta", 0.2564, 0.008, 0.1602], ["O", 0.2498, 0.809, 0.177]]}, "run_times": ["r²SCAN and HSE06 on the channel's crystal in our DFT code (8 atoms): 15 s on 16 vCPUs (AMD EPYC).", "melt, quench and vibrations of the glass with PET-MAD, 6 runs (100 atoms): 765 to 1,054 s each on 4 vCPUs (Intel Xeon).", "r²SCAN relaxation of the glass in our DFT code, 6 runs (100 atoms): 142 to 385 s each on 16 vCPUs (AMD EPYC, Intel Xeon).", "levels of the glass in our DFT code, once with HSE06 and twice with dielectric-dependent PBE0, 6 runs (100 atoms): 244 to 753 s each on 16 vCPUs (AMD EPYC, Intel Xeon).", "melt and quench of the insulator on the channel with PET-MAD, 10 runs (214 atoms): 816 to 1,119 s each on 16 vCPUs (AMD EPYC, Intel Xeon).", "r²SCAN relaxation of the stack in our DFT code, 10 runs (214 atoms): 151 to 403 s each on 16 vCPUs (AMD EPYC, Intel Xeon)."]}